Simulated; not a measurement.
{"formula": "Sm3OsO7", "space_group": "Cmcm", "property": "a calculation that gave no result", "of": {"calculation": "the electrons' response", "settings": {"functional": "hse06"}}, "method": {"name": "the electrons' response in HSE06, for the crystal as relaxed in r²SCAN", "program": "our DFT code"}, "notes": ["The remaining notes are on the crystal's structure and ground state.", "Sm is calculated as trivalent, with its 4f electrons held in the core, so their moment and levels are left out. Its PAW file is pslibrary's, regenerated with an added f projector that was set by agreement with VASP.", "Sm's empty 4f level may really lie below the conduction band, and narrow the gap.", "With spin–orbit coupling a gap in r²SCAN is usually too narrow, so it needn't be nearer the real one than the gap without.", "The ground state's values with spin–orbit coupling are our DFT code's without it, plus the changes that VASP finds in r²SCAN, since our DFT code can't add it with our PAW files that hold 4f electrons in the core.", "The magnetic orders were compared without spin–orbit coupling, which is strong on Os, and can change which is lowest.", "r²SCAN can choose the wrong magnetic order, or give one to a crystal that really has none."], "caution": "The crystal's structure or ground state is in some doubt; see the notes after the results.", "structure": {"cell": {"a": 10.755, "b": 7.398, "c": 7.473}, "sites": [["Sm", "4a", 0, 0, 0], ["Sm", "8g", 0.2252, 0.3, 0.25], ["Os", "4b", 0, 0.5, 0], ["O", "4c", 0, 0.424, 0.25], ["O", "8g", 0.1321, 0.0251, 0.25], ["O", "16h", 0.126, 0.3114, 0.5367]], "relaxed_in": "r²SCAN", "starting_structure": "a measured one from the Crystallography Open Database"}, "ground_state": {"method": "r²SCAN", "program": "our DFT code", "energy_above_hull_meV_per_atom": 5, "magnetic_order_without_4f_moments": "antiferromagnetic"}, "notes_on_the_results": {"notes": ["It was stopped before it finished.", "The remaining notes are on the crystal's structure and ground state.", "The crystal lies 5 meV per atom above another structure of this formula, in space group Pna2_1.", "The ground state's band edges weren't searched for again with spin–orbit coupling, so its gap with that may be too wide.", "Without a U, the gap in r²SCAN of a compound with moments on an open d shell can be several times too narrow."]}, "run_times": {"this_calculation": ["Our DFT code, HSE06 single point (44 atoms, 18 k-points, spin-polarised): 19 min on 16 vCPUs (Intel Xeon).", "Our DFT code, HSE06 DFPT permittivity and Born charges with their ground state, unfinished (44 atoms, 18 k-points, spin-polarised): 10 h on 32 vCPUs (AMD EPYC).", "Together these used 325 vCPU-hours."]}}